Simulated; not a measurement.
{"formula": "CaNiCu", "space_group": "Cm", "property": "orbital make-up of the electronic states", "method": {"name": "r²SCAN, with Löwdin's projections of the states", "program": "our DFT code", "known_error": "In our tests on 61 crystals, our DFT code and VASP agreed within 0.05 eV on a centre and 1 point on a share nine times in ten, but another choice of orbitals often changes a share by 10 to 60% of itself, and typically moves a centre by 0.1 eV, or by 0.3 for an early metal's d and 0.7 for a metal's p."}, "notes": ["Our DFT code projects the states on free atoms' orbitals, made orthogonal by Löwdin's method, and our own script averages over energy, so counts and shares are approximate.", "A shell's centre is the mean energy of the middle 80% of its filled states, over all its element's atoms, and its marks are the means around their 10% and 90% points. Its count includes its share of the bonds, so a formally empty shell has one too.", "Energies are from the Fermi level, and states are counted down to −12 eV. A shell may have gaps between its marks, so its centre is a mean and needn't be a level. Weight in a distant band can pull a mark far out, and the centre too.", "Densities of states are of both spins, and are converged to about 5%, except beside narrow peaks and in dips. Those at the Fermi level are averaged over about 0.1 eV, so beside a steep edge they take in its tail.", "The rest of the states lies in shells that aren't named, such as most elements' outer s, or in no orbital, as between the atoms. Most metals' empty p shells aren't projected on, so their neighbours' counts and shares take in part of that weight.", "The empty d shell of Ca is projected on for the shares, and not for the counts.", "The d shell of Ca is wide enough to take in part of the neighbours' states, so its weight at the Fermi level can be too high."], "caution": "The crystal's structure or ground state is in some doubt; see the notes after the results.", "structure": {"cell": {"a": 10.276, "b": 4.062, "c": 5.581, "beta": 110.29}, "sites": [["Ca", "2a", 0, 0, 0], ["Ca", "2a", 0.2174, 0, 0.612], ["Ni", "2a", 0.3235, 0, 0.1963], ["Ni", "2a", 0.5064, 0, 0.609], ["Cu", "2a", 0.71, 0, 0.0066], ["Cu", "2a", 0.8957, 0, 0.4268]], "relaxed_in": "r²SCAN", "starting_structure": "a calculated one from the Alexandria database"}, "values": {"filled_shells": {"Ni 3d": {"electrons_per_atom": 9.1, "centre_eV": -1.45, "lower_mark_eV": -3.0, "upper_mark_eV": -0.7}, "Cu 3d": {"electrons_per_atom": 9.8, "centre_eV": -3.18, "lower_mark_eV": -3.9, "upper_mark_eV": -2.0}}, "states_at_the_fermi_level_per_eV_per_atom": 0.57, "mean_states_per_eV_per_atom_in_ranges_from_the_fermi_level": {"−1.5 to 0 eV": 1.53, "−0.3 to 0 eV": 0.48, "0 to 0.3 eV": 0.53, "0 to 1.5 eV": 0.53}, "shares_at_the_fermi_level_percent": {"Ni 3d": 42, "Ca 3d": 16, "Cu 3d": 9, "the rest": 33}, "states_at_the_fermi_level_per_eV_per_atom_of_its_element": {"Ca 3d": 0.28, "Ni 3d": 0.71, "Cu 3d": 0.16}}, "ground_state": {"method": "r²SCAN", "program": "our DFT code", "energy_above_hull_meV_per_atom": 64, "magnetic_order": "none"}, "notes_on_the_results": {"notes": ["Within 1.5 eV of the Fermi level the density of states, per eV and atom and averaged over about 0.1 eV, is highest (3.35) at −1.15 eV. It stays above half of that from −1.78 to −0.78 eV, which reaches beyond those 1.5 eV. Within 1.5 eV of the Fermi level it is lowest (0.44) at −0.15 eV.", "The remaining notes are on the crystal's structure and ground state.", "Another structure of this formula, one from OQMD in space group Imma, lies 57 meV per atom below the crystal."]}, "run_times": {"this_property": ["Our DFT code, r²SCAN single point with density of states, 2 runs (6 atoms, 700 k-points, 4,212-point k-mesh for the density of states): 37 to 43 s each on 16 vCPUs (AMD EPYC).", "Of these, the runs added for the analysis of the shells (methods run: r²SCAN) used 9.9 vCPU-minutes.", "Of these, the runs added for the analysis of the Fermi level (methods run: r²SCAN) used 11 vCPU-minutes.", "A calculation may also rest on runs that weren't added for it."]}}